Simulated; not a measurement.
{"formula": "Nb2CoZn3", "space_group": "P6_3/mmc", "property": "magnetic ground state among collinear orders", "method": {"name": "r²SCAN", "program": "dft", "known_error": "On metals of V to Ni other than oxides and halides in our tests, it told rightly whether a magnet has a net moment or is an antiferromagnet in 82 of 96, made strong magnets' net moments 14% too large on average, and gave moments to 13 of 22 that have no magnetic order. Its competing phases and elements may have used any of our builds. Put on one zero, their energies agreed within 0.13 meV per atom in nine of ten, but about one magnetic run in fifty ended in another state."}, "notes": ["The moments are spins alone, and a site's is that within a sphere whose radius is about 0.4 of its atom's shortest bond.", "r²SCAN puts the magnetic metals Cr, Fe and Co too low in energy beside many of their compounds, so one that has been made can seem unstable, most of all where that element is among its competing phases.", "Plain r²SCAN's moments in the antiferromagnetic metals that we tested were about right where the measured ones are large, but 1 to 2 μB too high where those are about 2 μB or less. Plain r²SCAN also gives moments, small or large, to many metals that have no magnetic order."], "caution": "Some of these results are doubtful; see the notes after them.", "values": {"magnetic_order": "antiferromagnetic", "kind_of_order_is_decided_in_this_method": true, "net_moment_μB_per_formula_unit": 0.0, "site_moments_μB": {"Nb": [0.13, -0.13], "Co": [1.68, -1.68]}, "list_of_orders": [{"order": "the ground state's order (spins opposed in all of the Co–Co pairs at 4.07 Å and none at 4.94 Å)", "energy_meV_per_magnetic_atom": -14.1}, {"order": "spins opposed in half of the Co–Co pairs at 4.07 Å and none at 4.94 Å", "energy_meV_per_magnetic_atom": -4.0}, {"order": "parallel spins", "energy_meV_per_magnetic_atom": 0}, {"order": "spins opposed in all of the Co–Co pairs at 4.07 Å and 2/3 at 4.94 Å", "energy_meV_per_magnetic_atom": 16.0}]}, "structure": {"cell": {"a": 4.928, "c": 8.17}, "sites": [["Nb", "4f", "1/3", "2/3", 0.0615], ["Co", "2a", 0, 0, 0], ["Zn", "6h", 0.831, 0.662, 0.25]], "relaxed_in": "r²SCAN", "starting_structure": "a calculated one from the Alexandria database"}, "ground_state": {"method": "r²SCAN", "program": "dft", "energy_above_hull_meV_per_atom": 58}, "notes_on_the_results": {"notes": ["By their coarse meshes of k-points, the list's energies can be several meV off.", "Spins are opposed in all of the Co–Co pairs at 4.08 Å and in none at 4.93 Å. The spins form alternating (001) layers, 4.1 Å apart.", "This is the lowest state found from seven collinear starts. The list's distances and energies, per Co, are from rougher runs with fewer k-points, on the structure relaxed from parallel spins. With the two compared states relaxed and with the full k-points, this state lies 15.3 meV per Co below parallel spins. The list leaves out further states, from +29 up."]}}